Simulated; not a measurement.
{"formula": "La2MgZn4Ge3", "space_group": "P-4m2", "property": "orbital make-up of the electronic states", "method": {"name": "r²SCAN, with Löwdin's projections of the states", "program": "our DFT code", "known_error": "In our tests on 61 crystals, our DFT code and VASP agreed within 0.05 eV on a centre and 1 point on a share nine times in ten, but another choice of orbitals often changes a share by 10 to 60% of itself, and typically moves a centre by 0.1 eV, or by 0.3 for an early metal's d and 0.7 for a metal's p."}, "notes": ["Our DFT code projects the states on free atoms' orbitals, made orthogonal by Löwdin's method, and our own script averages over energy, so counts and shares are approximate.", "A shell's centre is the mean energy of the middle 80% of its filled states, over all its element's atoms, and its marks are the means around their 10% and 90% points. Its count includes its share of the bonds, so a formally empty shell has one too.", "In our tests against measurement (in arXiv:1505.05245 and arXiv:2007.11150), r²SCAN put the d states of Zn and Cd 1.6 to 3.2 eV too high.", "Energies are from the Fermi level, and states are counted down to −12 eV, or −17 for La 5d, Zn 3d, Ge 4s and Ge 4p. A shell may have gaps between its marks, so its centre is a mean and needn't be a level. Weight in a distant band can pull a mark far out, and the centre too.", "Densities of states are of both spins, and are converged to about 5%, except beside narrow peaks and in dips. Those at the Fermi level are averaged over about 0.1 eV, so beside a steep edge they take in its tail.", "The rest of the states lies in shells that aren't named, such as most elements' outer s, or in no orbital, as between the atoms. Most metals' empty p shells aren't projected on, so their neighbours' counts and shares take in part of that weight.", "The d shell of La is wide enough to take in part of the neighbours' states, so its weight in the filled states and at the Fermi level can be too high.", "The f shell of La is empty in the free atom, so its count is mixed in from other states, and its weight in the filled states and at the Fermi level depends much on the projection."], "structure": {"cell": {"a": 4.295, "c": 10.844}, "sites": [["La", "2g", 0, 0.5, 0.2584], ["Mg", "1a", 0, 0, 0], ["Zn", "1c", 0.5, 0.5, 0.5], ["Zn", "1d", 0, 0, 0.5], ["Zn", "2g", 0, 0.5, 0.8601], ["Ge", "1b", 0.5, 0.5, 0], ["Ge", "2g", 0, 0.5, 0.6323]], "relaxed_in": "r²SCAN", "starting_structure": "a calculated one from the Alexandria database"}, "values": {"filled_shells": {"La 5d": {"electrons_per_atom": 2.5, "centre_eV": -2.69, "lower_mark_eV": -7.9, "upper_mark_eV": -0.5}, "La 4f": {"electrons_per_atom": 0.2, "centre_eV": -1.88, "lower_mark_eV": -5.6, "upper_mark_eV": -0.2}, "Zn 3d": {"electrons_per_atom": 9.9, "centre_eV": -8.11, "lower_mark_eV": -8.4, "upper_mark_eV": -7.8}, "Ge 4s": {"electrons_per_atom": 1.6, "centre_eV": -9.28, "lower_mark_eV": -10.7, "upper_mark_eV": -4.5}, "Ge 4p": {"electrons_per_atom": 3.6, "centre_eV": -3.39, "lower_mark_eV": -6.5, "upper_mark_eV": -1.4}}, "states_at_the_fermi_level_per_eV_per_atom": 0.25, "mean_states_per_eV_per_atom_in_ranges_from_the_fermi_level": {"−1.5 to 0 eV": 0.29, "−0.3 to 0 eV": 0.25, "0 to 0.3 eV": 0.38, "0 to 1.5 eV": 0.62}, "shares_at_the_fermi_level_percent": {"La 5d": 45, "Ge 4p": 16, "La 4f": 8, "Ge 4s": 4, "Zn 3d": 1, "the rest": 26}, "states_at_the_fermi_level_per_eV_per_atom_of_its_element": {"La 5d": 0.57, "La 4f": 0.1, "Zn 3d": 0.008, "Ge 4s": 0.035, "Ge 4p": 0.13}}, "ground_state": {"method": "r²SCAN", "program": "our DFT code", "energy_above_hull_meV_per_atom": 70, "magnetic_order": "none"}, "notes_on_the_results": {"notes": ["Within 1.5 eV of the Fermi level the density of states, per eV and atom and averaged over about 0.1 eV, is highest (1.47) at the upper end of that range. Within 1.5 eV of the Fermi level it is lowest (0.15) at −0.45 eV."]}, "run_times": {"this_property": ["Our DFT code, r²SCAN single point with density of states (10 atoms, 256 k-points, 1,350-point k-mesh for the density of states): 30 s on 16 vCPUs (AMD EPYC)."]}}